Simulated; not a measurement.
{"formula": "Y2Ir4CuP3", "space_group": "P-4m2", "property": "relaxed structure and formation energy", "method": {"name": "r²SCAN", "program": "our DFT code", "known_error": "On compounds other than oxides and halides in our tests, it missed measured formation enthalpies by 0.06 eV per atom and volumes by 1.6% on average. Its competing phases and elements may have used any of our builds. Put on one zero, their energies agreed within 0.13 meV per atom in nine of ten, but about one magnetic run in fifty ended in another state."}, "notes": ["A learned potential took the relaxation's first steps, and DFT finished it. No distortion of lower symmetry was looked for, except any that an order of spins or orbitals brings, so the crystal may be unstable against one.", "The values with spin–orbit coupling rest on a further run, with no atom moved. All the others leave it out. In our tests on six compounds, our DFT code and VASP differed by 0.01 eV per atom on average in the coupling's effect on the formation energy.", "The hull is built from a list of measured and predicted phases of these elements, in the same method. Most of those were relaxed by a learned potential and then loosely by DFT, which in a few left the potential's cell as it was.", "In our tests the cohesive energies of 22 transition metals missed by 0.4 eV per atom on average, and a compound carries its elements' errors in proportion.", "The states at the Fermi level are averaged over about 0.1 eV.", "A label such as Ir1 counts that element's sites, in the structure's order.", "Our list of phases has no other structure of this formula, so none was compared."], "structure": {"cell": {"a": 4.041, "c": 9.8}, "sites": [["Y", "2g", 0, 0.5, 0.2563], ["Ir", "1a", 0, 0, 0], ["Ir", "1b", 0.5, 0.5, 0], ["Ir", "2g", 0, 0.5, 0.6336], ["Cu", "1c", 0.5, 0.5, 0.5], ["P", "1d", 0, 0, 0.5], ["P", "2g", 0, 0.5, 0.8623]], "relaxed_in": "r²SCAN", "before_relaxation": {"source": "a calculated one from the Alexandria database", "space_group": "P-4m2", "cell": {"a": 4.065, "c": 9.891}, "sites": [["Y", "2g", 0, 0.5, 0.2557], ["Ir", "1a", 0, 0, 0], ["Ir", "1b", 0.5, 0.5, 0], ["Ir", "2g", 0, 0.5, 0.6343], ["Cu", "1c", 0.5, 0.5, 0.5], ["P", "1d", 0, 0, 0.5], ["P", "2g", 0, 0.5, 0.8625]]}}, "values": {"formation_energy_eV_per_atom": -0.987, "energy_above_hull_meV_per_atom": 58, "cohesive_energy_eV_per_atom": 6.07, "band_gap_eV": 0.0, "states_at_fermi_level_per_eV_per_atom": 0.3, "unenhanced_sommerfeld_coefficient_mJ_per_K2_per_mol_of_atoms": 0.71, "density_g_per_cm3": 11.44, "volume_Å3_per_atom": 16.01, "magnetic_order": "none", "formation_energy_with_spin_orbit_eV_per_atom": -0.969, "band_gap_with_spin_orbit_eV": 0.0, "states_at_fermi_level_with_spin_orbit_per_eV_per_atom": 0.32, "dimensions_of_bonding": 3, "is_polar": false, "nearest_neighbours_Å": {"Ir–P": 2.24, "Ir–Cu": 2.41, "Y–Ir": 3.05}, "neighbours": {"Y": "8 Ir (4 at 3.05 and 4 at 3.22 Å), 6 P (4 at 3.08 and 2 at 3.13 Å) and 2 Cu at 3.13 Å [YP₆ trigonal prism; 1 more P at 3.86 Å]", "Ir1 and Ir2": "4 P at 2.43 Å, 4 Ir at 2.86 Å and 4 Y at 3.22 Å [IrP₄ tetrahedron]", "Ir3": "3 P (1 at 2.24 and 2 at 2.41 Å), 2 Cu at 2.41 Å and 4 Y at 3.05 Å", "Cu": "4 Ir at 2.41 Å, 4 P at 2.86 Å and 4 Y at 3.13 Å", "P1": "4 Ir at 2.41 Å, 4 Cu at 2.86 Å and 4 Y at 3.13 Å [distorted PIr₄Cu₄Y₄ cuboctahedron]", "P2": "5 Ir (1 at 2.24 and 4 at 2.43 Å) and 4 Y at 3.08 Å"}, "lowest_mixture_of_other_formulas": [{"formula": "Y2Ir4P3", "space_group": "I-4m2", "share_of_atoms": 0.9, "formation_energy_eV_per_atom": -1.162, "structure_is_from": "our own calculations"}, {"formula": "Cu", "share_of_atoms": 0.1}], "energy_above_that_mixture_meV_per_atom": 58}, "notes_on_the_results": {"notes": ["Through its 6 P, Y shares faces with 2 Y, edges with 2 Y, 9 Ir and 2 Cu, and corners with 8 Y (Y–P–Y 126 to 136°), 10 Ir and 4 Cu. Through their 4 P, Ir1 and Ir2 each share edges with 4 Y and 4 Ir, and corners with 8 Y and 8 Ir (Ir–P–Ir 113 to 124°). Through its 3 P, Ir3 shares edges with 5 Y and 2 Cu, and corners with 2 Y, 10 Ir (Ir–P–Ir 107 to 124°) and 4 Cu. Through its 4 P, Cu shares edges with 4 Y, 4 Ir and 4 Cu, and corners with 8 Y, 8 Ir and 4 Cu (Cu–P–Cu 180°).", "The formation energy is relative to hcp Y (ferromagnetic in r²SCAN, unlike the real metal; the moments lower that metal by about 40 meV per Y atom), fcc Ir, fcc Cu and black P (measured enthalpies usually start from red P or else from white P, which lies higher).", "No lower state came from starting with parallel or opposed spins.", "Its electrons could fill whole bands, but these overlap the next by at least 1.48 eV."]}, "run_times": {"relaxation_and_ground_state": ["The learned potential PET-MAD, first guess at the structure, which DFT may not use (10 atoms): 13 s on 4 vCPUs (AMD EPYC).", "Our DFT code, r²SCAN single point, 10 runs: from 11 s (10 atoms, 216 k-points, light settings) to 48 s (20 atoms, 98 k-points, spin-polarised, light settings) on 4 vCPUs (AMD EPYC), summing to 4.0 min.", "Our DFT code, r²SCAN single point, 2 runs (20 atoms, 108 k-points, spin-polarised, light settings): 23 to 25 s each on 16 vCPUs (AMD EPYC).", "Our DFT code, r²SCAN relaxation (10 atoms, 256 k-points, 6 steps): 15 s on 16 vCPUs (AMD EPYC).", "Our DFT code, r²SCAN single point with band energies (10 atoms, 294 k-points, bands at 148 k-points): 11 s on 16 vCPUs (AMD EPYC).", "Our DFT code, r²SCAN single point with density of states (10 atoms, 147 k-points, 1,176-point k-mesh for the density of states): 23 s on 4 vCPUs (AMD EPYC).", "Our DFT code, r²SCAN+SOC single point with density of states (10 atoms, 147 k-points, 1,176-point k-mesh for the density of states): 33 s on 16 vCPUs (AMD EPYC).", "Together these used 47 vCPU-minutes."]}}